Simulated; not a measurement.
{"formula": "ZrTiO4", "space_group": "I4_1/a", "property": "band gap under pressure", "method": {"name": "r²SCAN, from cells of slightly less and more volume with the shape and atoms relaxed, at 0 K", "program": "dft", "known_error": "In our tests of r²SCAN on nine mostly stiff crystals without moments, the gap's dE/d ln V was on average 1.0 eV from the measured one and its dE/dP 7 meV per GPa, though a soft crystal's error per GPa can be many times that."}, "notes": ["The remaining notes are on the crystal's structure and ground state.", "In a wide-gap oxide of Ti, V, Nb, Ta, Mo or W, the gap in r²SCAN is typically 0 to 15% below the measured edge of absorption, by our tests."], "caution": "Some of these results are doubtful; see the notes after them.", "values": {"gap_slope_with_pressure_meV_per_GPa": 5.2, "gap_slope_with_log_volume_eV": -1.06, "least_direct_gap_slope_with_log_volume_eV": -1.74, "hydrostatic_bulk_modulus_GPa": 205}, "measured": ["Measured on ZrTiO4 (columbite-type (alpha-PbO2), disordered cations, Pbcn): bulk modulus 144 GPa (ceramic, 300 K, high-pressure x-ray diffraction)."], "structure": {"origin_choice": 2, "cell": {"a": 4.961, "c": 10.485}, "sites": [["Zr", "4a", 0, 0.25, 0.125], ["Ti", "4b", 0, 0.25, 0.625], ["O", "16f", 0.1858, 0.0157, 0.2888]], "relaxed_in": "r²SCAN", "starting_structure": "a calculated one from the Alexandria database"}, "ground_state": {"method": "r²SCAN", "program": "dft", "energy_above_hull_meV_per_atom": 13, "band_gap_eV": 3.65, "magnetic_order": "none"}, "notes_on_the_results": {"notes": ["With 2% less and more volume (steps of 0.02 in ln V), and the shape and atoms relaxed, the pressure changes by +4.27 and −3.93 GPa, which is a bulk modulus of 205 GPa. Each 1% of volume changes a by 0.26% and c by 0.48%.", "The r²SCAN gap changes by +21 meV when squeezed and by −21 meV when stretched, so dE/d ln V is −1.06 eV and dE/dP is 5.2 meV per GPa.", "The least direct gap changes by +34 meV when squeezed and by −36 meV when stretched, so its dE/d ln V is −1.74 eV and its dE/dP is 8.5 meV per GPa.", "In this method a strain lowers the structure's energy, so it is mechanically unstable, and these results are for it with its symmetry kept.", "The remaining notes are on the crystal's structure and ground state.", "Another structure of this formula, one from Alexandria in space group P2/c, lies 8 meV per atom below the crystal."]}, "run_times": {"this_property": ["r²SCAN relaxation in a fixed cell, 5 runs (12 atoms, 288 k-points): from 6 s (1 step) to 10 s (4 steps) on 16 vCPUs (AMD EPYC), summing to 41 s.", "r²SCAN single point with band energies, 3 runs (12 atoms, 75 k-points): from 8 s (bands at 26 k-points) to 12 s (bands at 36 k-points) on 4 vCPUs (AMD EPYC), summing to 31 s.", "Together these used 13 vCPU-minutes."]}}